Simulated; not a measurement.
{"formula": "InAl3P4", "space_group": "P-43m", "property": "a dopant's or impurity's charge states, levels and formation energy", "of": {"defect": "Ge on Al's site"}, "series": ["Guests on Al's site in InAl3P4 (P-43m)", "Ge on Al's site in different crystals"], "results": {"r²SCAN": {"method": {"name": "r²SCAN supercell at one k-point, searched from several starting structures in PBEsol, corrected for its size, and set against HSE06's band edges, with the energies of the states that are stable or nearly so from a larger supercell of 96 atoms", "program": "VASP 6.6.1 for the supercells and the alignment of the band edges, and our DFT code for the host's permittivities, gap in HSE06 and competing phases, with our own scripts for the search, the relaxations and the size correction", "known_error": "As it's run here, 16 levels of single donors were 0.12 eV from measured ones on average, or 39% of their mean depth. It gave no value for 4 more, which may be the harder ones. The tests of the method as it's run here weren't blind: the calculation, and our rules for which values count, were refined after results on those cases had been seen, though nothing was fitted to them. With earlier builds and no larger supercell, a blind test missed our pass mark on 20 donors, whose depths were 0.15 eV from measured ones on average (75% of the mean depth). Formation energies were checked only for 8 interstitial 3d metals in Si, and were 0.43 eV (16%) from measured ones on average, and mostly too low.", "formation_energies": "They are VASP's, all lowered by 0.01 eV, which is our DFT code's difference from it on single points at a charge of +1, each with its own elements. That is because VASP's PAW files here are lighter."}, "values": {"host_band_gap_in_HSE06_eV": 2.4, "stable_charges": [1, 0], "further_charges_may_be_stable": true, "transition_levels": [{"charges": "+1/0", "above_valence_band_eV": null, "below_conduction_band_eV": null}], "formation_energy_with_fermi_level_at_valence_band_top_eV": {"+1": -1.06, "0": null, "-1": 3.39}, "formation_energy_with_fermi_level_in_mid_gap_eV": 0.14, "growth_for_these_energies": {"favours_the_defect": "most", "chemical_potentials_from_elements_at_0_K_eV": {"Ge": 0.0, "Al": -1.45}, "in_equilibrium_with": ["the phases into which the crystal would decompose, in its place", "solid GeP from the Materials Project", "solid AlP from the Materials Project"]}, "unpaired_electrons": {"+1": 0, "0": 1}}, "bader_charges": {"method": "Bader's partition of r²SCAN's density in our DFT code, on VASP's structures and spins, in units of e. They are usually much smaller than formal charges.", "by_the_cell's_charge": {"+1": {"guest": 0.79, "atom_that_it_replaces": 2.2, "nearest_neighbours": [{"element": "P", "count": 4, "mean_charge": -1.41, "in_the_perfect_crystal": -1.89}]}}}, "second_code": {"method": "Our DFT code repeated the stable states in r²SCAN as single points on VASP's structures and spins, with its own PAW files and its own energies of the elements. It then searched each for a lower electronic state, with the spin free and the atoms held. The structures, the band edges, any change in a larger supercell and any hydrogen-like estimate are taken from the first calculation, so those aren't checked. For a localised carrier only the closed shell at its structure was repeated, since its energy is taken from that.", "formation_energy_from_the_elements_in_mid_gap": {"VASP_eV": 1.59, "dft_eV": 1.58, "difference_as_percent": -0.5}, "search_by_charge": {"+1": "It found no state more than 0.05 eV lower."}}}, "HSE06": {"method": {"name": "HSE06 supercell at one k-point, with the atoms relaxed from where r²SCAN left them after a search in PBEsol, and corrected for its size, with r²SCAN's changes of energy in a larger supercell of 96 atoms", "program": "Our DFT code, after the semilocal runs in VASP 6.6.1, with our own scripts for the search, the relaxations and the size correction", "known_error": "As it's run here, 19 levels of single donors were 0.10 eV from measured ones on average, or 32% of their mean depth. It gave no value for 1 more, which may be the harder ones. The tests of the method as it's run here weren't blind: the calculation, and our rules for which values count, were refined after results on those cases had been seen, though nothing was fitted to them. With an earlier build of VASP, no larger supercell and the atoms held, a blind test missed our pass mark on 20 donors, whose depths were 0.13 eV from measured ones on average (59% of the mean depth)."}, "values": {"host_band_gap_eV": 2.4, "stable_charges": [1, 0], "further_charges_may_be_stable": true, "transition_levels": [{"charges": "+1/0", "above_valence_band_eV": 2.1, "below_conduction_band_eV": 0.3}]}}, "DD-RSH-CAM": {"method": {"name": "DD-RSH-CAM supercell at one k-point, with the atoms relaxed from where r²SCAN left them after a search in PBEsol, and corrected for its size, with r²SCAN's changes of energy in a larger supercell of 96 atoms", "program": "Our DFT code, after the semilocal runs in VASP 6.6.1, with our own scripts for the search, the relaxations and the size correction", "known_error": "As it's run here, 20 levels of single donors were 0.15 eV from measured ones on average, or 50% of their mean depth, and mostly too deep. The tests of the method as it's run here weren't blind: the calculation, and our rules for which values count, were refined after results on those cases had been seen, though nothing was fitted to them. With an earlier build of VASP, no larger supercell and the atoms held, a blind test missed our pass mark on 17 donors, whose depths were 0.19 eV from measured ones on average (79% of the mean depth)."}, "values": {"host_band_gap_eV": 2.55, "stable_charges": [1, 0, -1], "further_charges_may_be_stable": true, "transition_levels": [{"charges": "+1/0", "above_valence_band_eV": 2.21, "below_conduction_band_eV": 0.34}, {"charges": "0/-1", "above_valence_band_eV": 2.54, "below_conduction_band_eV": 0.01}], "capture_of_a_carrier": {"charge_before": 0, "captures": "hole", "zero_phonon_line_eV": 2.21, "relaxation_energy_eV": 0.22, "mean_phonon_energy_meV": 41, "huang_rhys_factor": 5.4, "classical_barrier_to_nonradiative_capture_eV": 4.53, "emission_peak_if_radiative_eV": 1.99, "emission_width_at_300_K_eV": 0.27}}}}, "formation_energy_from_the_elements_in_mid_gap": {"about": "The guest comes from its element at 0 K, and any atom that it replaces returns to its own, so no compound limits their chemical potentials. The Fermi level is in the middle of HSE06's gap, and each method has its own lowest charge there. The elements have r²SCAN's structures and magnetic orders in each method, but for weak moments and moves worth under 0.05 eV, and any change that r²SCAN found in a larger supercell is added in each. Unless it's noted otherwise, the r²SCAN and rev-vdW-DF2 values are VASP's, shifted by our DFT code's difference from it on single points in r²SCAN. The HSE06 value comes from the same code and supercells as its levels, with no dispersion forces. The rev-vdW-DF2 value comes from single points in VASP on r²SCAN's structures and spins, at each charge within 0.5 eV of the lowest in r²SCAN. HSE06's and rev-vdW-DF2's formation energies haven't been checked against measurements.", "r²SCAN": {"program": "VASP, shifted towards our DFT code", "charge": 1, "energy_eV": 1.58}, "HSE06": {"program": "our DFT code", "charge": 1, "energy_eV": 1.56, "by_charge_with_fermi_level_at_valence_band_top_eV": {"+1": 0.35, "0": 2.46}}, "rev-vdW-DF2": {"program": "VASP, shifted towards our DFT code", "charge": 1, "energy_eV": 1.5}, "agreement": {"on_the_sign": "they agree", "spread_eV": 0.08, "spread_as_percent_of_the_mean_size": 5}}, "explaining_quantities": {"about": "These are for the first supercell, and the charges that came out stable, except those whose energy is only an estimate. Each functional relaxes from the last one's structure, and stops once it's predicted to gain under 8 meV more (16 in r²SCAN, after its first step), so distances may be a few hundredths of an Å off its own minimum, or still the last one's. One k-point can split bonds that should be equal, by as much as 6% for a soft centre in a narrow gap, and so a splitting of that size doesn't show a real distortion. A guest's move off its site may be false too. Orbitals are Kohn–Sham ones at the supercell's one k-point, which misses the band edges, and count from that functional's own valence-band top with no correction for the cell's charge, so they aren't transition levels. The nearest atoms needn't all be bonded.", "host_band_edges_on_r²SCAN's_structure_with_the_mean_potentials_aligned": {"r²SCAN": {"valence_band_top_eV": 0.0, "conduction_band_bottom_eV": 2.06}, "HSE06": {"valence_band_top_eV": -0.28, "conduction_band_bottom_eV": 2.12}}, "host_static_permittivity_in_r²SCAN_principal_values": [10.2, 10.2, 10.2], "r²SCAN": {"moments_and_shares": "within VASP's atomic spheres", "nearest_atoms_of_the_replaced_atom_Å": {"P": [2.38, 2.38, 2.38, 2.38]}, "by_charge": {"+1": {"no_atom_moved_in_this_functional": true, "nearest_atoms_Å": {"P": [2.37, 2.37, 2.37, 2.37]}, "guest_off_its_site_Å": 0.0, "largest_move_of_a_host_atom_Å": 0.04, "the_cell's_moment_μB": 0, "highest_filled_orbital": {"eV": -0.48, "percent_on_the_guest": 0}, "lowest_empty_orbital": {"eV": 2.04, "percent_on_the_guest": 32}}, "0": {"is_settled": false, "nearest_atoms_Å": {"P": [2.45, 2.46, 2.46, 2.47]}, "guest_off_its_site_Å": 0.01, "largest_move_of_a_host_atom_Å": 0.1, "percent_of_the_trapped_carrier_on_the_guest": 33}}}, "HSE06": {"moments_and_shares": "Hirshfeld's and Voronoi's, in our DFT code", "nearest_atoms_of_the_replaced_atom_Å": {"P": [2.38, 2.38, 2.38, 2.39]}, "by_charge": {"+1": {"nearest_atoms_Å": {"P": [2.36, 2.36, 2.36, 2.36]}, "guest_off_its_site_Å": 0.01, "largest_move_of_a_host_atom_Å": 0.04, "the_cell's_moment_μB": 0, "highest_filled_orbital": {"eV": -0.52, "percent_on_the_guest": 0}, "lowest_empty_orbital": {"eV": 2.52, "percent_on_the_guest": 11}}, "0": {"no_atom_moved_in_this_functional": true, "nearest_atoms_Å": {"P": [2.44, 2.44, 2.44, 2.44]}, "guest_off_its_site_Å": 0.0, "largest_move_of_a_host_atom_Å": 0.06, "the_cell's_moment_μB": 1, "moment_on_the_guest_μB": 0.15, "highest_filled_orbital": {"eV": 1.99, "percent_on_the_guest": 15}, "lowest_empty_orbital": {"eV": 2.56, "percent_on_the_guest": 11}}}}, "DD-RSH-CAM": {"moments_and_shares": "Hirshfeld's and Voronoi's, in our DFT code", "nearest_atoms_of_the_replaced_atom_Å": {"P": [2.38, 2.38, 2.38, 2.38]}, "by_charge": {"+1": {"no_atom_moved_in_this_functional": true, "nearest_atoms_Å": {"P": [2.37, 2.37, 2.37, 2.37]}, "guest_off_its_site_Å": 0.0, "largest_move_of_a_host_atom_Å": 0.04, "the_cell's_moment_μB": 0, "highest_filled_orbital": {"eV": -0.52, "percent_on_the_guest": 0}, "lowest_empty_orbital": {"eV": 2.7, "percent_on_the_guest": 10}}, "0": {"no_atom_moved_in_this_functional": true, "nearest_atoms_Å": {"P": [2.44, 2.44, 2.44, 2.44]}, "guest_off_its_site_Å": 0.0, "largest_move_of_a_host_atom_Å": 0.06, "the_cell's_moment_μB": 1, "moment_on_the_guest_μB": 0.15, "highest_filled_orbital": {"eV": 2.01, "percent_on_the_guest": 15}, "lowest_empty_orbital": {"eV": 2.74, "percent_on_the_guest": 10}}, "-1": {"nearest_atoms_Å": {"P": [2.53, 2.53, 2.54, 2.54]}, "guest_off_its_site_Å": 0.03, "largest_move_of_a_host_atom_Å": 0.19, "the_cell's_moment_μB": 0, "highest_filled_orbital": {"eV": 1.98, "percent_on_the_guest": 15}, "lowest_empty_orbital": {"eV": 2.92, "percent_on_the_guest": 5}}}}}, "structure": {"host": {"relaxed_in": "r²SCAN", "relaxed_by": "our DFT code", "cell": {"a": 5.579}, "sites": [["In", "1a", 0, 0, 0], ["Al", "3c", 0, 0.5, 0.5], ["P", "4e", 0.261, 0.261, 0.261]], "starting_structure": "an ordered model of a disordered alloy, made by putting other elements into a structure from the Materials Project or the Crystallography Open Database and relaxing it with the learned potential PET-OMat"}, "defect_in_r²SCAN": {"supercell_vectors_Å": [[-5.579, -5.579, 5.579], [-5.579, 5.579, 5.579], [-5.579, 0.0, -11.159]], "the_16_nearest_atoms_from_the_guest_by_charge_Å": {"+1": [["P", 1.43, 1.34, 1.33], ["P", -1.43, 1.34, -1.33], ["P", -1.44, -1.33, 1.34], ["P", 1.44, -1.33, -1.34], ["Al", 2.78, -2.79, 0.04], ["Al", -2.79, -2.79, -0.04], ["Al", 2.79, 2.8, -0.03], ["Al", 2.79, 0.04, -2.8], ["Al", -2.79, -0.03, -2.8], ["Al", 2.79, -0.03, 2.8], ["Al", -2.79, 2.8, 0.03], ["Al", -2.79, 0.04, 2.8], ["In", 0.03, -2.8, 2.81], ["In", -0.03, -2.8, -2.81], ["In", -0.02, 2.81, 2.81], ["In", 0.02, 2.81, -2.81]], "0, not settled": [["P", 1.49, -1.38, -1.37], ["P", -1.52, 1.36, -1.38], ["P", -1.51, -1.39, 1.36], ["P", 1.53, 1.37, 1.37], ["In", 0.0, 2.78, 2.78], ["In", 0.01, 2.78, -2.8], ["In", 0.01, -2.8, 2.78], ["Al", -2.81, -0.01, 2.79], ["In", -0.02, -2.8, -2.8], ["Al", -2.81, 2.79, -0.01], ["Al", 2.81, -0.01, -2.8], ["Al", 2.82, -0.01, 2.79], ["Al", 2.81, -2.81, 0.0], ["Al", 2.82, 2.8, -0.01], ["Al", -2.81, -0.01, -2.81], ["Al", -2.82, -2.81, -0.01]]}}}, "notes": {"on all the methods": ["Charges from +1 to −1 were calculated, in a supercell of 48 atoms whose images lie 9.7 Å apart. There, at one mean-value k-point, away from Γ, VASP relaxed 29 defect structures with PBEsol, and then, with r²SCAN, the best at each charge that the defect held. A relaxation stops, often at its first step in the second functional, once it is predicted to gain under 4 meV more in the first or 8 meV in the second (16 after its first step), and that gain is counted. One that runs out of steps may have up to 50 meV left. The size correction (after Kumagai and Oba) uses a static permittivity of 10.2. Of the structures in PBEsol, 20 began from random distortions, at charges of +1, 0 and −1. Where PBEsol left other forms near the best there, the lowest few were relaxed in r²SCAN too. That stage found no clearly lower state that is counted.", "Only the nearest neighbours are listed, so longer bonds may be left out.", "Every value leaves out spin–orbit coupling, which in r²SCAN narrows the host's gap by 0.04 eV (2%).", "The host was relaxed with its symmetry kept. On a coarser k-mesh that both codes took, VASP's gap with the supercell's PAW files differs from our DFT code's in HSE06 by +0.001 eV (+0.1%), and in DD-RSH-CAM by +0.004 eV (+0.1%).", "DD-RSH-CAM's share of exact exchange comes from the electronic permittivity in r²SCAN, and wasn't made self-consistent. Fitted to the screening in the random-phase approximation on r²SCAN's bands, its inverse range is 1.23 Å⁻¹.", "The search can still miss a lower structure. In 91 settled defects of a random sample, twelve further random starting structures at each charge that they held lowered the least energy at some Fermi level by over 0.1 eV in 11, in r²SCAN's first supercell. The median of those falls was 0.4 eV (17% of the gap), and the largest 1.9 eV. Counting unstable charges too, 27 of 424 states fell by over 0.1 eV. This record's values include no such further random structures.", "To scale any error here, 0.1 eV is 4.2% of this crystal's gap in HSE06. The tests and other runs of ours that the methods' notes cite mostly used earlier builds of the programs."], "on r²SCAN": ["Aligned by the mean electrostatic potential, HSE06's valence-band top lies 0.28 eV below r²SCAN's, and its conduction-band bottom 0.06 eV above r²SCAN's, whose gap is 2.06 eV with the supercell's settings. Unless it is said below, a deep level stays put while those edges move, so its depth changes by that edge's shift.", "With r²SCAN, VASP also relaxed the states that are stable or nearly so in a larger supercell, of 96 atoms whose images lie 13.7 Å apart, and corrected them likewise. That changed their energies by 0.00 eV at +1, −0.02 eV at 0, −0.04 eV at 0 with the electron trapped and −0.02 eV at −1. The results include those changes, while the structures and the relaxation that follows a capture are the first cell's. Any other charge takes the change of the nearest one that was repeated without a trapped carrier. Counting from the valence-band top, the first cell alone gave (+1/0) at 1.89 eV. Not all of that is settled.", "It isn't known whether the defect can turn negative.", "At a charge of +1, it has 4 P at 2.37 Å, where Al had 4 P at 2.38 Å. At a charge of 0 the defect has the localised electron. 33% of its orbital is on one Ge, with 45% in all on four P nearby. The Ge's 4 bonds to P, of 2.37 Å, lengthen by 0.09 Å.", "These energies put the crystal 12 meV per atom above its competing phases of other formulas, which is within the functional's error, so it is taken as level with them, which narrows the chemical potentials' range or fixes them.", "The following capture's numbers are only for information, and aren't settled, since the energy of one of its two charges isn't. At a charge of 0 the defect can capture a hole from the valence-band top, which frees 1.85 eV. The atoms then move, by 1.6 amu^½ Å in mass-weighted distance, and give 0.30 eV to phonons, so the emission peaks at 1.56 eV. Of that relaxation, 0.06 eV is the correction for the cell's size, mostly for the ions' polarisation beyond it. The motion and its forces are only those within the cell. By the forces that set off that motion, the phonons' mean energy is 39 meV, and so the Huang–Rhys factor is 7.7. That makes the band 0.25 eV wide at half its height in the cold, and 0.32 eV at 300 K. The two states' parabolas cross 2.0 eV up, which is the classical barrier to capture without light. Any error in HSE06's gap passes into these energies.", "At a charge of 0 the electron is loosely trapped. In our tests such ones came out up to 1.1 eV deeper than in HSE06, so that charge's energy and levels aren't settled.", "These numbers aren't settled, and are only for information. With the Fermi level at the valence-band top, the formation energy came out at 0.79 eV at a charge of 0. A localised carrier's energy is from an orbital of the distorted cell without it, and moves with its band edge from r²SCAN to HSE06. Counted from the valence-band top, the runs put the level (+1/0) at 1.85 eV.", "With the Fermi level less than 1.06 eV above the valence-band top its energy is below zero, so it would form until it had pushed the Fermi level back.", "HSE06 often makes so wide a gap too narrow, by a few tenths of an eV or, in the widest, by over 2 eV, so levels may lie further from one edge or both than is given, and one just inside the true gap may be missed. The edges' error also passes into the formation energies of charged states, and of those with a shallow or localised carrier.", "The chemical potentials rest on energies at 0 K in r²SCAN, by our DFT code, of the elements, the host and any competing phases, each relaxed within its symmetry and searched for lower magnetic states in small cells. Those phases were picked from lists of known and predicted crystals by earlier calculations and learned potentials' estimates, so one may have been missed. Unmeasured cells that seem to be only the host with a little of the guest weren't counted.", "The formation energy depends only on the difference between the two chemical potentials, and other pairs may give the same."], "on HSE06": ["Our DFT code then relaxed the perfect cell and four of the defect's structures in HSE06, on the same lattice. The perfect cell's atoms moved by up to 0.01 Å, which gained 0.00 eV, and the defect's structures were given the same moves beforehand. The valence-band top and the gap of 2.40 eV are HSE06's by our DFT code for the crystal's own cell, whose atoms were relaxed likewise, but on a k-mesh and with its symmetry kept. That hardly changed the gap.", "At each structure's end our DFT code searched for a lower electronic state, with the net spin free. The atoms were held in that search, so it can miss a state that is lower only once they have moved. For the states that count it found none more than 0.03 eV lower.", "With r²SCAN, VASP also relaxed the states that are stable or nearly so in a larger supercell, of 96 atoms whose images lie 13.7 Å apart, and corrected them likewise. That changed their energies by 0.00 eV at +1, −0.04 eV at 0 and −0.02 eV at −1. HSE06 wasn't run in that cell, and its energies at those charges are given the same changes. Any other charge takes the change of the nearest one that was repeated without a trapped carrier. Where its own electron is spread and not trapped, that state takes the change of the one without it.", "As the Fermi level rises through the gap, the defect's charge goes from +1 to 0. (+1/0) lies 2.10 eV above the valence-band top and 0.30 eV below the conduction-band bottom. No negative state was found to be stable in the gap (but no starting structure put a second electron into the first one's distortion).", "Counting from the valence-band top, the study from r²SCAN's energies, in the same gap, has (+1/0) at 1.85 eV. That study's energy at a charge of 0 isn't plain r²SCAN's, whose self-interaction tends to spread a carrier. The trapped electron's energy is taken from its orbital, as calculated in the same structure without that carrier. Not all of that study's levels are settled.", "At a charge of +1, it has 4 P at 2.36 Å, where Al had 4 P at 2.38 Å. At a charge of 0, with one unpaired electron and 57% of the atoms' spin on one Ge and four P, it has 4 P at 2.44 Å, where Al had 4 P at 2.38 Å.", "The defect's own relaxation in HSE06 gained 0.00 eV at +1, 0.00 eV at 0 and 0.00 eV at −1. With self-interaction taken out, the study in r²SCAN traps an electron 0.55 eV from the conduction-band bottom, at a charge of 0. Methods can differ by half an eV or more on such a carrier, even on one structure.", "At a charge of 0 the defect can capture a hole from the valence-band top, which frees 2.10 eV. Of that relaxation, 0.05 eV is the correction for the cell's size, mostly for the ions' polarisation beyond it. The motion and its forces are only those within the cell. By the forces that set off that motion, the phonons' mean energy is 40 meV, and so the Huang–Rhys factor is 5.7. That makes the band 0.23 eV wide at half its height in the cold, and 0.28 eV at 300 K. The two states' parabolas cross 3.8 eV up, which is the classical barrier to capture without light. Any error in HSE06's gap passes into these energies. Stiff modes rule the phonons' mean energy, so the Huang–Rhys factor is a lower bound. This hybrid's light, as it's calculated here, wasn't checked against measurement.", "HSE06 often makes so wide a gap too narrow, by a few tenths of an eV or, in the widest, by over 2 eV, so levels may lie further from one edge or both than is given, and one just inside the true gap may be missed."], "on DD-RSH-CAM": ["Our DFT code then relaxed the perfect cell and four of the defect's structures in DD-RSH-CAM, on the same lattice. The perfect cell's atoms hardly moved. The valence-band top and the gap of 2.55 eV are DD-RSH-CAM's by our DFT code for the crystal's own cell, whose atoms were relaxed likewise, but on a k-mesh and with its symmetry kept. That hardly changed the gap. DD-RSH-CAM's share of exact exchange falls from 100% at short range to 13% at long range, which is the inverse of the crystal's electronic permittivity, and is half way between at 0.4 Å.", "At each structure's end our DFT code searched for a lower electronic state, with the net spin free. The atoms were held in that search, so it can miss a state that is lower only once they have moved. For the states that count it found none more than 0.03 eV lower.", "With r²SCAN, VASP also relaxed the states that are stable or nearly so in a larger supercell, of 96 atoms whose images lie 13.7 Å apart, and corrected them likewise. That changed their energies by 0.00 eV at +1, −0.04 eV at 0 and −0.02 eV at −1. DD-RSH-CAM wasn't run in that cell, and its energies at those charges are given the same changes. Any other charge takes the change of the nearest one that was repeated without a trapped carrier. Where its own electron is spread and not trapped, that state takes the change of the one without it.", "As the Fermi level rises through the gap, the defect's charge goes from +1 to 0, then −1. (+1/0) lies 2.21 eV above the valence-band top and 0.34 eV below the conduction-band bottom. (0/−1) lies 2.54 eV above the valence-band top and 0.01 eV below the conduction-band bottom.", "Counting from the valence-band top, the study from r²SCAN's energies, in HSE06's gap of 2.4 eV, has (+1/0) at 1.85 eV. That puts (+1/0) 0.55 eV below HSE06's conduction-band bottom. That study's energy at a charge of 0 isn't plain r²SCAN's, whose self-interaction tends to spread a carrier. The trapped electron's energy is taken from its orbital, as calculated in the same structure without that carrier. Not all of that study's levels are settled.", "At a charge of +1, it has 4 P at 2.37 Å, where Al had 4 P at 2.38 Å. At a charge of 0, with one unpaired electron and 54% of the atoms' spin on one Ge and four P, it has 4 P at 2.44 Å, where Al had 4 P at 2.38 Å. At a charge of −1, it has 4 P at 2.53 Å, where Al had 4 P at 2.38 Å.", "The defect's own relaxation in DD-RSH-CAM gained 0.00 eV at +1, 0.00 eV at 0 and 0.00 eV at −1. With self-interaction taken out, the study in r²SCAN traps an electron 0.55 eV from the conduction-band bottom, at a charge of 0. Methods can differ by half an eV or more on such a carrier, even on one structure.", "At a charge of 0 the defect can capture a hole from the valence-band top, which frees 2.21 eV. The atoms then move, by 1.2 amu^½ Å in mass-weighted distance, and give 0.22 eV to phonons, so the emission peaks at 1.99 eV. Of that relaxation, 0.05 eV is the correction for the cell's size, mostly for the ions' polarisation beyond it. The motion and its forces are only those within the cell. By the forces that set off that motion, the phonons' mean energy is 41 meV, and so the Huang–Rhys factor is 5.4. That makes the band 0.22 eV wide at half its height in the cold, and 0.27 eV at 300 K. The two states' parabolas cross 4.5 eV up, which is the classical barrier to capture without light. Any error in DD-RSH-CAM's gap passes into these energies. Stiff modes rule the phonons' mean energy, so the Huang–Rhys factor is a lower bound. This hybrid's light, as it's calculated here, wasn't checked against measurement.", "No starting structure put a second electron into the first one's distortion, so a state with two may lie lower than any here, which would deepen its level or add one.", "The level (0/−1) lies so near the conduction-band bottom that the charge −1 may not be stable."]}, "run_times": ["HSE06 single point, with a search for lower states, in our DFT code, 2 runs (48 atoms): 30 to 54 s each on 8 vCPUs (AMD EPYC).", "HSE06 relaxation, with a search for lower states, in our DFT code, 5 runs (48 atoms): 34 to 367 s each on 8 vCPUs (AMD EPYC, Intel Xeon).", "HSE06 band edges of the host in our DFT code, 2 runs (8 atoms): 5 to 9 s each on 16 vCPUs (AMD EPYC).", "HSE06 relaxation of the host's own cell in our DFT code (8 atoms): 13 s on 8 vCPUs (AMD EPYC).", "DD-RSH-CAM single point, with a search for lower states, in our DFT code, 2 runs (48 atoms): 33 to 67 s each on 8 vCPUs (AMD EPYC).", "DD-RSH-CAM relaxation, with a search for lower states, in our DFT code, 5 runs (48 atoms): 33 to 661 s each on 8 vCPUs (AMD EPYC, Intel Xeon).", "DD-RSH-CAM band edges of the host in our DFT code, 2 runs (8 atoms): 6 to 10 s each on 16 vCPUs (AMD EPYC).", "DD-RSH-CAM relaxation of the host's own cell in our DFT code (8 atoms): 36 s on 8 vCPUs (Intel Xeon).", "HSE06 single point of a reference in our DFT code, 2 runs (1 to 2 atoms): 11 to 16 s each on 8 vCPUs (AMD EPYC).", "r²SCAN single point, with a search for lower states, in our DFT code, 3 runs (48 atoms): 22 to 46 s each on 8 vCPUs (AMD EPYC, Intel Xeon).", "r²SCAN single point of a reference in our DFT code, 2 runs (1 to 2 atoms): 4 to 7 s each on 8 vCPUs (AMD EPYC, Intel Xeon)."]}